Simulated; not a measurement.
{"formula": "In6SnCl8", "space_group": "R-3", "property": "Mössbauer parameters", "of": {"nucleus": "119Sn"}, "method": {"name": "r²SCAN+rVV10", "program": "dft", "known_error": "In our tests its isomer shifts missed 27 measured ones by 0.12 mm/s on average, and its splittings were typically a quarter off, and too large for tin(II)."}, "notes": ["The parameters are for atoms at rest. Velocities are for the γ ray of 23.87 keV. The splitting has the sign of eQVzz, for the excited level's tabulated quadrupole moment Q of −132 mb (Stone, IAEA, INDC(NDS)-0833, 2021).", "The isomer shift is against CaSnO₃ or SnO₂, from the density at the nucleus by a straight line that is fitted to the measured shifts of 27 sites. How well it ranks similar crystals hasn't been tested.", "Spin–orbit coupling is left out, which can move the gradients at and beside In and Sn. In our tests it moved some heavy elements' by next to nothing, and Bi's in Bi₂Se₃ by over half.", "The remaining notes are on the crystal's structure and ground state.", "The gap of a halide in r²SCAN+rVV10 is typically 25 to 35% too narrow, by our tests."], "structure": {"cell": {"a": 9.559, "c": 17.748}, "sites": [["In", "18f", 0.0558, 0.3123, 0.2479], ["Sn", "3a", 0, 0, 0], ["Cl", "6c", 0, 0, 0.276], ["Cl", "18f", 0.0262, 0.7723, 0.9108]], "relaxed_in": "r²SCAN+rVV10", "starting_structure": "a calculated one from the Alexandria database"}, "values": {"sites": {"Sn": {"isomer_shift_mm_per_s": 4.33, "quadrupole_splitting_mm_per_s": -0.07, "Vzz_1e21_V_per_m2": 0.9, "asymmetry": 0, "Vzz_axis": "along c"}}}, "ground_state": {"method": "r²SCAN+rVV10", "program": "dft", "energy_above_hull_meV_per_atom": 76, "magnetic_order": "none"}, "notes_on_the_results": {"notes": ["By Löwdin's projections, Sn's valence shell holds 1.92 s and 1.36 p electrons, of which the p orbital along the axis of Vzz holds 0.45 electrons, and the two across it 0.46 each on average. These counts move charge from anions to cations, so they compare only between sites with like neighbours, and to about 0.03 electron. In our tests an imbalance of under 0.2 electron followed the gradient poorly. In a few test crystals an s electron was worth about +3.6 mm/s of shift, and a p electron −0.4."]}, "run_times": {"this_property": ["r²SCAN+rVV10 single point with electric field gradients (15 atoms, 80 k-points): 12 s on 16 vCPUs (Intel Xeon).", "r²SCAN+rVV10 single point (15 atoms, 80 k-points): 11 s on 16 vCPUs (Intel Xeon).", "Together these used 6.1 vCPU-minutes."]}}